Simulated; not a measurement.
{"material": "amorphous Sr₀.₉Al₀.₁O₁.₀₅ on GaN", "family": "amorphous insulators on GaN and silicon carbide", "design": {"channel": "GaN", "host": "Sr", "guest": "Al", "share": 0.1, "nitrogen": 0}, "what": "one cell of amorphous Sr₀.₉Al₀.₁O₁.₀₅", "formula": "Al6Sr49O58", "method": "Quenched from the melt with the learned potential PET-MAD, which also gave the vibrations, and relaxed with its cell in r²SCAN (our DFT code). The gap with vibrations is from one snapshot, so its difference from the gap at rest is noisy. A gap is at Γ. It passes over one filled level for every 20 anions, and up to as many empty ones that are spread over fewer than ten atoms. Our DFT code is version 0.2.0, and VASP is version 6.6.1, in our patched build r10. PET-MAD gives forces in two ways, as the gradient of its energy and by a quicker direct prediction, which needn't agree with it. This cell was quenched with the gradient, and the glasses in the method's own check against measurements with the direct forces. The optical permittivity is from r²SCAN in VASP.", "check_against_measurements": {"summary": "Barriers for holes were compared with 18 photoemission values from three groups, mostly of simple oxides on GaN. A change of insulator within one group's values was 0.63 eV off, against 1.03 eV for predicting no change, but among the metal oxides alone it was hardly better than predicting no change. Barriers for electrons failed the same check (1.6 eV off, no better than no change), and oxynitrides, the interface's own dipole and the other properties are unchecked.", "properties": {"barrier for holes": {"bar": "missed, with an error in a change of 0.63 eV, where 0.5 was allowed and predicting no change gives 1.03", "least_change_taken_as_resolved": "0.65 eV"}}, "failed": {"barrier for electrons": "an error in a change of 1.63 eV, against a bar of 0.50 and 1.60 for predicting no change"}}, "known_limit": "Against 12 measured cases on GaN and SiC, ten of this method's conduction edges were within about 0.8 eV, as often high as low. MgO's was about 3 eV too low, and that of an oxide of Al and Ti 1.5 eV too high. So a change in the barrier for electrons between insulators was no better than predicting none.", "caveats": ["By our own rule, a cell is partly crystallised if its cations' strongest Bragg peak is over half a perfect crystal's. Glassy ones have 0.15 to 0.4 of it, and some lie between.", "The hybrid's gaps of these glasses can miss those of real films by about 2 eV either way. Silica's is 9.9 eV against a measured 8.9 (Afanas'ev and Stesmans, 2000), and MgO's barriers on GaN are 2.3 eV for holes and 0.1 for electrons, against a measured 1.2 and 2.8 (Supardan and colleagues, 2019)."], "quench_ps": 13.8, "partly_crystallised": false, "density_g_cm3": 4.323, "optical_permittivity_zz": 3.316, "gap_ev": {"r2scan": 2.774, "hse06": 3.706, "dielectric_dependent_pbe0": 4.859, "dielectric_dependent_pbe0_with_vibrations": 4.729}, "cations": {"Al": {"anions_around": 4.0, "median_bond_angstrom": 1.768}, "Sr": {"anions_around": 5.388, "median_bond_angstrom": 2.529}}, "largest_force_left_ev_angstrom": 0.042, "structure_from_learned_potential": {"lattice_angstrom": [[12.81, 0.0, 0.0], [0.0, 12.81, 0.0], [0.0, 0.0, 12.81]], "sites_fractional": [["O", 0.1006, 0.0986, 0.0228], ["O", 0.7772, 0.1008, 0.5385], ["O", 0.8246, 0.363, 0.8982], ["Sr", 0.7507, 0.6265, 0.5594], ["O", 0.9013, 0.6084, 0.1299], ["Sr", 0.0416, 0.5924, 0.6949], ["Sr", 0.6427, 0.87, 0.6464], ["Sr", 0.6494, 0.1315, 0.6777], ["Sr", 0.5645, 0.2838, 0.181], ["Sr", 0.9018, 0.175, 0.3986], ["Sr", 0.0748, 0.6259, 0.0666], ["O", 0.5335, 0.1036, 0.1329], ["O", 0.1884, 0.436, 0.4195], ["O", 0.0088, 0.9449, 0.2973], ["O", 0.9186, 0.3645, 0.3809], ["Sr", 0.2864, 0.4414, 0.6033], ["Sr", 0.8698, 0.9863, 0.9198], ["Sr", 0.8956, 0.6149, 0.3137], ["O", 0.9393, 0.3134, 0.1323], ["Sr", 0.1928, 0.2464, 0.1236], ["O", 0.187, 0.6301, 0.5373], ["Sr", 0.3577, 0.1641, 0.6195], ["Sr", 0.9516, 0.2521, 0.9538], ["Sr", 0.4351, 0.8546, 0.2023], ["O", 0.3299, 0.771, 0.6538], ["O", 0.1142, 0.7773, 0.6841], ["O", 0.4376, 0.4992, 0.5042], ["Sr", 0.6195, 0.575, 0.1727], ["Sr", 0.133, 0.2563, 0.4651], ["Sr", 0.8915, 0.9412, 0.4885], ["O", 0.1975, 0.7461, 0.1349], ["O", 0.9902, 0.5375, 0.498], ["Al", 0.884, 0.9065, 0.2552], ["O", 0.272, 0.2784, 0.9553], ["O", 0.8165, 0.8124, 0.8972], ["O", 0.0977, 0.6117, 0.3202], ["Sr", 0.1594, 0.0375, 0.3731], ["O", 0.5105, 0.0071, 0.6246], ["Al", 0.9201, 0.4186, 0.5065], ["O", 0.8098, 0.8122, 0.5896], ["O", 0.2752, 0.9726, 0.2274], ["Al", 0.8103, 0.2723, 0.1552], ["O", 0.0281, 0.0784, 0.5169], ["O", 0.9867, 0.9834, 0.7669], ["Sr", 0.3788, 0.4221, 0.0627], ["Sr", 0.6913, 0.2387, 0.9142], ["Sr", 0.3838, 0.3573, 0.3638], ["Sr", 0.7117, 0.6684, 0.8233], ["Al", 0.0836, 0.3215, 0.6906], ["O", 0.3624, 0.7405, 0.3312], ["O", 0.5259, 0.9563, 0.3456], ["O", 0.0301, 0.2478, 0.7905], ["Sr", 0.8118, 0.4881, 0.0251], ["O", 0.4219, 0.3338, 0.672], ["Sr", 0.6679, 0.8109, 0.3479], ["Sr", 0.9134, 0.1345, 0.6828], ["O", 0.846, 0.782, 0.2868], ["O", 0.8593, 0.607, 0.7218], ["Sr", 0.4772, 0.6469, 0.6543], ["Sr", 0.05, 0.4016, 0.2522], ["O", 0.697, 0.5868, 0.3527], ["Sr", 0.1775, 0.15, 0.8509], ["Sr", 0.211, 0.9158, 0.0601], ["Sr", 0.6444, 0.0991, 0.4053], ["Sr", 0.9267, 0.8018, 0.7437], ["Al", 0.2095, 0.7584, 0.585], ["Sr", 0.2751, 0.5948, 0.2322], ["O", 0.6653, 0.6099, 0.9938], ["O", 0.3692, 0.2646, 0.1817], ["O", 0.6462, 0.3023, 0.7386], ["O", 0.7265, 0.3843, 0.1572], ["Sr", 0.983, 0.0947, 0.1605], ["O", 0.352, 0.8478, 0.9474], ["Sr", 0.4032, 0.1003, 0.2827], ["O", 0.5242, 0.3166, 0.9873], ["Sr", 0.5725, 0.3861, 0.5747], ["O", 0.2798, 0.0414, 0.7459], ["O", 0.804, 0.1692, 0.0587], ["Sr", 0.2446, 0.7223, 0.837], ["O", 0.5616, 0.2817, 0.3869], ["O", 0.7869, 0.4354, 0.5348], ["O", 0.98, 0.332, 0.596], ["Sr", 0.7243, 0.392, 0.3584], ["Sr", 0.4093, 0.9138, 0.7688], ["O", 0.8644, 0.9374, 0.1217], ["O", 0.5664, 0.7503, 0.5178], ["Sr", 0.2042, 0.4551, 0.8955], ["O", 0.6242, 0.5376, 0.6969], ["Sr", 0.4211, 0.1683, 0.9998], ["O", 0.1065, 0.617, 0.8848], ["O", 0.5507, 0.7716, 0.7835], ["O", 0.0811, 0.1979, 0.2867], ["O", 0.6004, 0.7654, 0.1727], ["O", 0.1841, 0.4589, 0.1116], ["Sr", 0.4908, 0.7085, 0.9516], ["Sr", 0.1676, 0.7988, 0.3137], ["Sr", 0.4981, 0.6186, 0.3864], ["Sr", 0.509, 0.4131, 0.8177], ["O", 0.3739, 0.5602, 0.8883], ["Al", 0.1188, 0.5549, 0.4442], ["O", 0.4498, 0.5001, 0.2238], ["O", 0.1365, 0.4415, 0.7247], ["Sr", 0.133, 0.9742, 0.6504], ["O", 0.1913, 0.2553, 0.6393], ["O", 0.3017, 0.1714, 0.4311], ["Sr", 0.7027, 0.0399, 0.1596], ["Sr", 0.4143, 0.8734, 0.4808], ["Sr", 0.7932, 0.4228, 0.7273], ["O", 0.7883, 0.981, 0.3279], ["O", 0.7678, 0.0972, 0.812], ["Sr", 0.7868, 0.7582, 0.0782], ["O", 0.7637, 0.2037, 0.2668], ["O", 0.2055, 0.8656, 0.4948]]}, "structure_after_r2scan": {"lattice_angstrom": [[12.772, -0.033, -0.254], [-0.033, 12.822, 0.19], [-0.254, 0.19, 12.636]], "sites_fractional": [["O", 0.0545, 0.0822, 0.0231], ["O", 0.7896, 0.0921, 0.5464], ["O", 0.7979, 0.3619, 0.9046], ["Sr", 0.7529, 0.6263, 0.5597], ["O", 0.9117, 0.5886, 0.1372], ["Sr", 0.0539, 0.5903, 0.6838], ["Sr", 0.6466, 0.8768, 0.6332], ["Sr", 0.6733, 0.1245, 0.6871], ["Sr", 0.5504, 0.2674, 0.1658], ["Sr", 0.9202, 0.1999, 0.418], ["Sr", 0.03, 0.6698, 0.0182], ["O", 0.5076, 0.0891, 0.1152], ["O", 0.2086, 0.4314, 0.4397], ["O", 0.9988, 0.9371, 0.3018], ["O", 0.9186, 0.3919, 0.3654], ["Sr", 0.3027, 0.4692, 0.6179], ["Sr", 0.9062, 0.9694, 0.9339], ["Sr", 0.9059, 0.6043, 0.3192], ["O", 0.9195, 0.3062, 0.1269], ["Sr", 0.1938, 0.1919, 0.1428], ["O", 0.2028, 0.6352, 0.5359], ["Sr", 0.3712, 0.1625, 0.6475], ["Sr", 0.9149, 0.2285, 0.949], ["Sr", 0.4325, 0.8828, 0.1768], ["O", 0.3403, 0.7896, 0.6517], ["O", 0.1253, 0.7795, 0.6794], ["O", 0.4476, 0.5142, 0.5064], ["Sr", 0.606, 0.5732, 0.173], ["Sr", 0.1624, 0.2475, 0.4729], ["Sr", 0.896, 0.94, 0.4859], ["O", 0.1557, 0.768, 0.1168], ["O", 0.0094, 0.5378, 0.4977], ["Al", 0.8748, 0.8977, 0.255], ["O", 0.2442, 0.2621, 0.9714], ["O", 0.8815, 0.7798, 0.9211], ["O", 0.1134, 0.6044, 0.3163], ["Sr", 0.1529, 0.0259, 0.3736], ["O", 0.5179, 0.0192, 0.6464], ["Al", 0.932, 0.424, 0.4989], ["O", 0.8162, 0.813, 0.6008], ["O", 0.264, 0.0152, 0.2001], ["Al", 0.7931, 0.2715, 0.1684], ["O", 0.0333, 0.0679, 0.5192], ["O", 0.023, 0.9855, 0.7769], ["Sr", 0.3502, 0.4032, 0.0646], ["Sr", 0.6708, 0.2335, 0.9158], ["Sr", 0.3887, 0.3893, 0.3563], ["Sr", 0.7365, 0.6678, 0.8241], ["Al", 0.084, 0.3127, 0.6875], ["O", 0.3507, 0.7661, 0.3073], ["O", 0.5308, 0.9668, 0.3376], ["O", 0.0163, 0.2759, 0.8015], ["Sr", 0.8054, 0.4756, 0.0386], ["O", 0.4209, 0.3386, 0.6735], ["Sr", 0.6626, 0.808, 0.3419], ["Sr", 0.9338, 0.1269, 0.683], ["O", 0.8419, 0.77, 0.2828], ["O", 0.8738, 0.6023, 0.72], ["Sr", 0.4881, 0.657, 0.6624], ["Sr", 0.0461, 0.4121, 0.224], ["O", 0.6807, 0.5915, 0.35], ["Sr", 0.152, 0.1384, 0.8557], ["Sr", 0.2019, 0.9249, 0.0418], ["Sr", 0.6597, 0.1034, 0.4028], ["Sr", 0.9507, 0.7992, 0.743], ["Al", 0.2183, 0.7645, 0.582], ["Sr", 0.2587, 0.6179, 0.186], ["O", 0.675, 0.6117, 0.9969], ["O", 0.3596, 0.2744, 0.2053], ["O", 0.6468, 0.2943, 0.7303], ["O", 0.7066, 0.3817, 0.1669], ["Sr", 0.9533, 0.0991, 0.1778], ["O", 0.3606, 0.8321, 0.9615], ["Sr", 0.4034, 0.1114, 0.3012], ["O", 0.5046, 0.3133, 0.9789], ["Sr", 0.5707, 0.3857, 0.5741], ["O", 0.3165, 0.0612, 0.8095], ["O", 0.7596, 0.1708, 0.0799], ["Sr", 0.2606, 0.7086, 0.8357], ["O", 0.5563, 0.2815, 0.3863], ["O", 0.8014, 0.4402, 0.534], ["O", 0.9913, 0.3178, 0.5747], ["Sr", 0.718, 0.3957, 0.3617], ["Sr", 0.4252, 0.9134, 0.7831], ["O", 0.8497, 0.934, 0.1204], ["O", 0.5627, 0.7635, 0.5094], ["Sr", 0.1352, 0.4236, 0.9065], ["O", 0.6392, 0.5415, 0.6975], ["Sr", 0.4005, 0.1566, 0.9643], ["O", 0.1129, 0.6069, 0.8701], ["O", 0.5808, 0.7855, 0.7873], ["O", 0.0786, 0.1972, 0.2988], ["O", 0.5971, 0.7809, 0.1544], ["O", 0.1758, 0.4703, 0.0943], ["Sr", 0.5122, 0.7124, 0.9521], ["Sr", 0.1539, 0.7924, 0.3081], ["Sr", 0.4803, 0.6396, 0.3805], ["Sr", 0.5179, 0.4266, 0.8188], ["O", 0.4082, 0.5873, 0.8336], ["Al", 0.138, 0.5505, 0.4437], ["O", 0.4303, 0.519, 0.2134], ["O", 0.1456, 0.4297, 0.7111], ["Sr", 0.1581, 0.9856, 0.6458], ["O", 0.1665, 0.2061, 0.6651], ["O", 0.3013, 0.1185, 0.4637], ["Sr", 0.6749, 0.0136, 0.1514], ["Sr", 0.4087, 0.888, 0.4717], ["Sr", 0.7992, 0.4186, 0.7282], ["O", 0.7794, 0.9684, 0.3247], ["O", 0.8027, 0.1051, 0.8326], ["Sr", 0.787, 0.7471, 0.0885], ["O", 0.7753, 0.2094, 0.2922], ["O", 0.2051, 0.8675, 0.486]]}, "run_times": ["r²SCAN and HSE06 on the channel's crystal in our DFT code (4 atoms): 11 s on 16 vCPUs (Intel Xeon).", "melt and quench of the insulator on the channel with PET-MAD, 10 runs (290 atoms): 685 to 2,175 s each on 16 vCPUs (AMD EPYC, Intel Xeon).", "r²SCAN relaxation of the stack in our DFT code, 10 runs (380 atoms): 711 to 2,630 s each on 16 vCPUs (Intel Xeon).", "melt, quench and vibrations of the glass with PET-MAD, on its energy's gradient, 6 runs (113 atoms): 4,187 to 4,256 s each on 4 vCPUs (AMD EPYC).", "r²SCAN relaxation of the glass in our DFT code, 6 runs (113 atoms): 149 to 2,155 s each on 16 vCPUs (AMD EPYC, Intel Xeon).", "levels of the glass in our DFT code, once with HSE06 and twice with dielectric-dependent PBE0, 6 runs (113 atoms): 319 to 690 s each on 16 vCPUs (AMD EPYC, Intel Xeon)."]}